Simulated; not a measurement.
{"formula": "La3Cu2Au", "space_group": "P-3m1", "property": "orbital make-up of the electronic states", "method": {"name": "r²SCAN, with Löwdin's projections of the states", "program": "our DFT code", "known_error": "In our tests on 61 crystals, our DFT code and VASP agreed within 0.05 eV on a centre and 1 point on a share nine times in ten, but another choice of orbitals often changes a share by 10 to 60% of itself, and typically moves a centre by 0.1 eV, or by 0.3 for an early metal's d and 0.7 for a metal's p."}, "notes": ["Our DFT code projects the states on free atoms' orbitals, made orthogonal by Löwdin's method, and our own script averages over energy, so counts and shares are approximate.", "A shell's centre is the mean energy of the middle 80% of its filled states, over all its element's atoms, and its marks are the means around their 10% and 90% points. Its count includes its share of the bonds, so a formally empty shell has one too.", "Energies are from the Fermi level, and states are counted down to −12 eV, or −17 for La 5d. A shell may have gaps between its marks, so its centre is a mean and needn't be a level. Weight in a distant band can pull a mark far out, and the centre too.", "Densities of states are of both spins, and are converged to about 5%, except beside narrow peaks and in dips. Those at the Fermi level are averaged over about 0.1 eV, so beside a steep edge they take in its tail.", "The rest of the states lies in shells that aren't named, such as most elements' outer s, or in no orbital, as between the atoms. Most metals' empty p shells aren't projected on, so their neighbours' counts and shares take in part of that weight.", "The d shell of La is wide enough to take in part of the neighbours' states, so its weight in the filled states and at the Fermi level can be too high.", "The f shell of La is empty in the free atom, so its count is mixed in from other states, and its weight in the filled states and at the Fermi level depends much on the projection.", "These states are calculated without spin–orbit coupling, which would split Au 5d."], "values": {"filled_shells": {"La 5d": {"electrons_per_atom": 2.3, "centre_eV": -1.96, "lower_mark_eV": -4.7, "upper_mark_eV": -0.2}, "La 4f": {"electrons_per_atom": 0.2, "centre_eV": -1.55, "lower_mark_eV": -4.5, "upper_mark_eV": -0.1}, "Cu 3d": {"electrons_per_atom": 9.7, "centre_eV": -2.93, "lower_mark_eV": -3.2, "upper_mark_eV": -2.6}, "Au 5d": {"electrons_per_atom": 9.5, "centre_eV": -5.03, "lower_mark_eV": -5.2, "upper_mark_eV": -4.6}}, "states_at_the_fermi_level_per_eV_per_atom": 0.73, "mean_states_per_eV_per_atom_in_ranges_from_the_fermi_level": {"−1.5 to 0 eV": 0.62, "−0.3 to 0 eV": 0.83, "0 to 0.3 eV": 0.83, "0 to 1.5 eV": 1.14}, "shares_at_the_fermi_level_percent": {"La 5d": 62, "La 4f": 9, "Cu 3d": 5, "Au 5d": 2, "the rest": 22}, "states_at_the_fermi_level_per_eV_per_atom_of_its_element": {"La 5d": 0.9, "La 4f": 0.13, "Cu 3d": 0.12, "Au 5d": 0.091}}, "structure": {"cell": {"a": 5.216, "c": 6.453}, "sites": [["La", "1a", 0, 0, 0], ["La", "2d", "1/3", "2/3", 0.328], ["Cu", "2d", "1/3", "2/3", 0.8524], ["Au", "1b", 0, 0, 0.5]], "relaxed_in": "r²SCAN", "starting_structure": "a calculated one from the Alexandria database"}, "ground_state": {"method": "r²SCAN", "program": "our DFT code", "energy_above_hull_meV_per_atom": 63, "magnetic_order": "none"}, "notes_on_the_results": {"notes": ["Within 1.5 eV of the Fermi level the density of states, per eV and atom and averaged over about 0.1 eV, is highest (1.97) at the upper end of that range. Within 1.5 eV of the Fermi level it is lowest (0.22) at the lower end of that range."]}, "run_times": {"this_property": ["Our DFT code, r²SCAN single point with density of states (6 atoms, 384 k-points, 2,250-point k-mesh for the density of states): 13 s on 16 vCPUs (AMD EPYC)."]}}